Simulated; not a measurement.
{"formula": "C2H8I3N", "space_group": "Pccn", "property": "electric field gradients and quadrupole couplings", "method": {"name": "r²SCAN+rVV10", "program": "dft", "known_error": "In our tests on 74 crystals, 83 quadrupole couplings of various elements lay typically 10% from the measured ones, and within 25% four times in five, though small ones can be far off."}, "notes": ["The gradients are for atoms at rest. Vzz is the tensor's principal value of largest size. A coupling is the size of eQVzz/h, for the isotope's tabulated quadrupole moment Q (Stone, IAEA, INDC(NDS)-0833, 2021). A site's number counts its element's sites in the structure's order.", "Spin–orbit coupling is left out, which can move the gradients at and beside I. In our tests it moved some heavy elements' by next to nothing, and Bi's in Bi₂Se₃ by over half.", "Our tests had no ²H, and no ¹⁴N in a molecule. Where water or a CH₃, NH₃ or NH₄ group turns, a measured coupling is an average, and can be far smaller.", "The remaining notes are on the crystal's structure and ground state.", "In a crystal of molecules, the gap in r²SCAN+rVV10 was typically 35 to 45% narrower than by G₀W₀ in our tests.", "With spin–orbit coupling a gap in r²SCAN+rVV10 is usually too narrow, so it needn't be nearer the real one than the gap without."], "caution": "Some of these results are doubtful; see the notes after them.", "structure": {"cell": {"a": 6.376, "b": 9.745, "c": 14.198}, "sites": [["C", "8e", 0.0871, 0.1806, 0.0922], ["H", "8e", 0.0136, 0.243, 0.5471], ["H", "8e", 0.0271, 0.6345, 0.3605], ["H", "8e", 0.1634, 0.1022, 0.0497], ["H", "8e", 0.1806, 0.1785, 0.6931], ["N", "4c", 0.25, 0.25, 0.1498], ["I", "4d", 0.25, 0.75, 0.1444], ["I", "8e", 0.0925, 0.0497, 0.3533]], "relaxed_in": "r²SCAN+rVV10", "starting_structure": "a calculated one from the Materials Project"}, "values": {"sites": {"C": {"Vzz_1e21_V_per_m2": 4.2, "asymmetry": 0.01}, "H1": {"Vzz_1e21_V_per_m2": 2.73, "asymmetry": 0.08, "isotope": "2H", "quadrupole_coupling_size_MHz": 0.188, "highest_NQR_line_MHz": 0.145}, "H2": {"Vzz_1e21_V_per_m2": 2.74, "asymmetry": 0.09, "isotope": "2H", "quadrupole_coupling_size_MHz": 0.189, "highest_NQR_line_MHz": 0.146}, "H3": {"Vzz_1e21_V_per_m2": 2.71, "asymmetry": 0.09, "isotope": "2H", "quadrupole_coupling_size_MHz": 0.187, "highest_NQR_line_MHz": 0.145}, "H4": {"Vzz_1e21_V_per_m2": 2.97, "asymmetry": 0.03, "isotope": "2H", "quadrupole_coupling_size_MHz": 0.205, "highest_NQR_line_MHz": 0.156}, "N": {"Vzz_1e21_V_per_m2": 1.34, "asymmetry": 0.84, "isotope": "14N", "quadrupole_coupling_size_MHz": 0.662, "highest_NQR_line_MHz": 0.636}, "I1": {"Vzz_1e21_V_per_m2": 143, "asymmetry": 0.04, "Vzz_axis": "towards a neighbouring I", "isotope": "127I", "quadrupole_coupling_size_MHz": 2379, "highest_NQR_line_MHz": 713}, "I2": {"Vzz_1e21_V_per_m2": 68.5, "asymmetry": 0.05, "Vzz_axis": "along its bonds to H and I", "isotope": "127I", "quadrupole_coupling_size_MHz": 1139, "highest_NQR_line_MHz": 342}}}, "ground_state": {"method": "r²SCAN+rVV10", "program": "dft", "energy_above_hull_meV_per_atom": 56, "magnetic_order": "none"}, "notes_on_the_results": {"notes": ["By Löwdin's projections, I1's p orbital along the axis of Vzz holds 1.07 electrons, and the two across it 1.97 each on average; I2's p orbital along the axis of Vzz holds 1.46 electrons, and the two across it 1.95 each on average. These counts move charge from anions to cations, so they compare only between sites with like neighbours, and to about 0.03 electron. In our tests such counts followed large changes of a gradient, but not always those of about 10%.", "Where the asymmetry is near 1, Vzz's sign and axis say little.", "The remaining notes are on the crystal's structure and ground state.", "The ground state's band edges weren't searched for again with spin–orbit coupling, so its gap with that may be too wide."]}, "run_times": {"this_property": ["r²SCAN+rVV10 single point with electric field gradients (56 atoms, 48 k-points): 32 s on 16 vCPUs (Intel Xeon).", "r²SCAN+rVV10 single point (56 atoms, 48 k-points): 46 s on 16 vCPUs (Intel Xeon).", "Together these used 21 vCPU-minutes."]}}